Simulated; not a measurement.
{"formula": "TmN", "space_group": "Fm-3m", "property": "elastic stiffness", "method": {"name": "r²SCAN, from the stresses under strains of about 1% with the atoms relaxed, at 0 K", "program": "our DFT code", "known_error": "In our tests of r²SCAN on semiconductors and insulators without moments, the bulk modulus was typically 6% from the measured one (167 crystals), and the shear modulus 4%, mostly too high (57)."}, "notes": ["The constants are the independent ones, in Voigt's notation.", "The first three moduli are a polycrystal's, as Hill's means of Reuss's and Voigt's bounds, and they give the sound speeds and the Debye temperature. The hydrostatic bulk modulus is a single crystal's, in the limit of zero pressure. The minimum conductivity is Cahill's estimate of what vibrations alone would carry in the same solid fully disordered, at high temperature, and isn't the crystal's.", "An elastically stable crystal can still have unstable vibrations.", "With 4f held in the core, any softening from those electrons' order or their response to a strain is left out. In our tests on 19 such crystals of trivalent lanthanides, eight of them elements, the bulk modulus was typically 4% from the measured one.", "The remaining notes are on the crystal's structure and ground state.", "Tm is calculated as trivalent, with its 4f electrons held in the core, so their moment and levels are left out. Its PAW file is pslibrary's, regenerated with an added f projector that was set by agreement with VASP.", "Tm's empty 4f level may really lie below the conduction band, and narrow the gap."], "values": {"bulk_modulus_GPa": 188, "shear_modulus_GPa": 149, "young_modulus_GPa": 354, "poisson_ratio": 0.19, "elastically_stable": true, "elastic_constants_GPa": {"C11": 391, "C12": 87.0, "C44": 147}, "density_g_per_cm3": 11.1, "hydrostatic_bulk_modulus_GPa": 188, "bulk_modulus_bounds_GPa": [188, 188], "shear_modulus_bounds_GPa": [149, 149], "universal_anisotropy_index": 0.0, "bulk_over_shear_modulus": 1.26, "young_moduli_along_x_y_z_GPa": [360, 360, 360], "linear_compressibilities_along_x_y_z_per_TPa": [1.77, 1.77, 1.77], "longitudinal_sound_speed_km_per_s": 5.91, "transverse_sound_speed_km_per_s": 3.67, "mean_sound_speed_km_per_s": 4.04, "debye_temperature_K": 503, "minimum_lattice_thermal_conductivity_W_per_m_K": 1.3}, "measured": ["Measured: density 10.78 g/cm³ (X-ray density).", "Measured: density 10.84 g/cm³ (NaCl type)."], "structure": {"cell": {"a": 4.783}, "sites": [["Tm", "4a", 0, 0, 0], ["N", "4b", 0.5, 0.5, 0.5]], "relaxed_in": "r²SCAN", "starting_structure": "a measured one from the Crystallography Open Database"}, "ground_state": {"method": "r²SCAN", "program": "our DFT code", "energy_above_hull_meV_per_atom": 0, "magnetic_order_without_4f_moments": "none"}, "notes_on_the_results": {"notes": ["The remaining notes are on the crystal's structure and ground state.", "At its size, the gap in r²SCAN is typically 20 to 40% too narrow, by our tests, and can be under half the real one."]}, "run_times": {"this_property": ["Our DFT code, r²SCAN relaxation in a fixed cell for the elastic constants, 2 runs (2 atoms, 12×12×12 k-mesh, 1 step): 6 s each on 4 vCPUs (AMD EPYC)."]}}